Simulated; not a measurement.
{"formula": "SnS", "space_group": "Cmcm", "property": "point defect", "of": {"defect": "F on S's site"}, "method": {"name": "HSE06 supercell at one k-point, with the atoms held where r²SCAN+rVV10 left them after a search in PBEsol, and corrected for its size", "program": "VASP 6.6.1, with our DFT code for the band gap and the permittivities, and pydefect 0.10.1 for the correction", "known_error": "Twenty donors' levels were 0.13 eV from measured ones on average, but the eight deeper than 0.1 eV were 0.3 off and the worst 1.2."}, "notes": ["Only the nearest neighbours are listed, so longer bonds may be left out.", "A shallow level's depth isn't the hybrid's own, since the model takes its mass and permittivity from the study in r²SCAN.", "The remaining notes are on the crystal's structure and ground state.", "A real form can lie above another if it is made at high pressure or temperature. DFT can also misrank two forms, as r²SCAN puts rutile above anatase, and hcp Co above bcc."], "caution": "Some of these results are doubtful; see the notes after them.", "structure": {"cell": {"a": 4.062, "b": 11.565, "c": 4.063}, "sites": [["Sn", "4c", 0, 0.1251, 0.25], ["S", "4c", 0, 0.3476, 0.25]], "relaxed_in": "r²SCAN+rVV10", "starting_structure": "a calculated one from the Materials Project"}, "values": {"host_band_gap_eV": 0.56, "stable_charges": [1, 0], "transition_levels": [{"charges": "+1/0", "above_valence_band_eV": 0.56, "below_conduction_band_eV": 0.0, "kind": "shallow donor"}]}, "ground_state": {"method": "r²SCAN+rVV10", "program": "our DFT code", "energy_above_hull_meV_per_atom": 23, "magnetic_order": "none"}, "notes_on_the_results": {"notes": ["By its imaginary polar vibration the perfect crystal would distort at 0 K, and these numbers are for the undistorted form.", "Charges from +1 to −1 were calculated, in a supercell of 48 atoms whose images lie 11.6 Å apart. There, at one mean-value k-point, away from Γ, VASP relaxed ten defect structures with PBEsol, and then, with r²SCAN+rVV10, the best at each charge that the defect held. A relaxation stops, often at its first step in the second functional, once it is predicted to gain under 4 meV more in the first or 8 meV in the second, and that gain is counted. One that runs out of steps may have up to 50 meV left. The size correction (after Kumagai and Oba) uses a static permittivity taken as 20 to over 200 by axis. In our DFT code's perturbation theory with r²SCAN a polar vibration is imaginary, at 97i cm⁻¹, so the crystal has no static permittivity of its own, and that vibration is taken as real and very soft.", "VASP then ran HSE06 on three of the defect's structures and on the perfect cell, with the atoms held. Those are the states that were stable in r²SCAN or might become so, and the hybrid hasn't tested any other charge. The valence-band top is the perfect cell's highest level, moved by r²SCAN's step from its k-point to the true top, and the gap of 0.6 eV is HSE06's by our DFT code. These values leave out spin–orbit coupling, which narrows the ground state's gap by 0.02 eV.", "As the Fermi level rises through the gap, the defect's charge goes from +1 to 0. (+1/0) is shallow: no deeper state of its electron was found, and a hydrogen-like model with a calculated band mass of 0.22 free-electron masses binds it by under 0.01 eV. No negative state was found to be stable in the gap (though the crossing (+1/−1) lies only 0.21 eV inside the conduction band).", "Counting from the valence-band top, the study from r²SCAN+rVV10's energies, in the same gap, has (+1/0) shallow, under 0.01 eV from the conduction-band bottom by a hydrogen-like model.", "At a charge of +1, it has 3 Sn at 2.13 to 2.67 Å, where S had 5 Sn at 2.57 to 2.89 Å (of which 2 Sn are now 3.50 Å away), and lies 0.6 Å off the site.", "In HSE06 some of the charge is in a band at a charge of 0, so that state is left out.", "These further numbers aren't settled. A state at a charge of 0 isn't counted, since some of the charge is in a band. If it is counted, then by HSE06's own states, at +1, 0 and −1, (+1/0) lies 0.55 eV inside the conduction band. The energy of so spread an electron depends on the cell. At its one k-point, the perfect crystal's lowest empty level lies 0.74 eV above the conduction-band bottom, and the electron gains up to 0.11 eV by exchange with itself.", "The remaining notes are on the crystal's structure and ground state.", "The crystal lies 23 meV per atom above another structure of this formula, a measured one (COD 8104281) in space group Pnma.", "In r²SCAN+rVV10, a gap as narrow as this crystal's is often half the real one, or less."]}, "run_times": {"this_property": ["Our DFT code, r²SCAN single point, 2 runs (4 atoms): 3 s (120 k-points) and 7 s (400 k-points) on 4 vCPUs (AMD EPYC).", "Our DFT code, r²SCAN single point with band energies, 5 runs (4 atoms): from 5 s (240 k-points, bands at 10 k-points) to 8 s (240 k-points, bands at 239 k-points) on 4 vCPUs (AMD EPYC), summing to 30 s.", "Our DFT code, HSE06 single point with band energies (4 atoms, 300 k-points, bands at 5 k-points): 54 s on 16 vCPUs (Intel Xeon).", "Our DFT code, r²SCAN DFPT Γ-point phonons, permittivity and Born charges with their ground state (4 atoms, 240 k-points, 750-point k-mesh for the density and further k-points of its own for the field's response): 36 s on 16 vCPUs (AMD EPYC).", "pydefect, finite-size charge corrections, 11 runs: 2 to 3 s each on 4 vCPUs (AMD EPYC), summing to 31 s.", "Its runs, timed or not, include those on the perfect crystal, and the semilocal search for the defect's structures."]}}